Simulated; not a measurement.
{"title": "Si(SiH₃)₄(g) → Si(SiH₃)₃* + SiH₃*, at the two atoms of one dimer (bare Si and bare Si) on otherwise Cl-covered Si(001)-2×1", "sort": "dissociative adsorption", "process": "epitaxy on Si from the vapour, or its doping, pretreatment or contamination", "equation": "Si(SiH₃)₄(g) → Si(SiH₃)₃* + SiH₃*", "surface": "Cl-covered Si(001)-2×1: rows of dimers, eight to a cell. Each dangling bond bears Cl, except at the reacting site. The site is the two atoms of one dimer (Si and Si), which are bare. What it costs to uncover a site isn't counted. In the equation, * marks a group on the surface.", "molecules": ["neopentasilane"], "series": [{"series": "dissociative adsorption, as the reaction changes (crystal: Si; face: (001)-2×1; cover of the other sites: Cl; at the two atoms of one dimer (bare Si and bare Si))", "what_changes": "the reaction", "here": "Si(SiH₃)₄(g) → Si(SiH₃)₃* + SiH₃*"}, {"series": "dissociative adsorption, as the cover of the other sites changes (reaction: Si(SiH₃)₄(g) → Si(SiH₃)₃* + SiH₃*; crystal: Si; face: (001)-2×1; at the two atoms of one dimer (bare Si and bare Si))", "what_changes": "the cover of the other sites", "here": "Cl"}], "method": {"slab": "The slab has 7 atomic layers, and was built at the bulk's r²SCAN+rVV10 lattice constants. Its lowest two layers are held, as is the underside's ending of H. The top's reconstruction and cover were chosen, and weren't tested against others. For this record DFT relaxed all but the 64 held atoms of the slab's 158 (Si₁₁₂H₃₂Cl₁₄), in a periodic cell of 15.37 by 15.37 Å at 90° (2.36 nm²) that is 27.5 Å high. Any DFT that went into making the slab beforehand, as for its lattice constants, was done in our DFT code, another plane-wave PAW code.", "dft": "Plane-wave PAW DFT in VASP 6.6.1, with a cutoff of 500 eV, the single k-point (0.25, 0.25), Gaussian smearing of 0.02 eV and a dipole correction. Each gas is one molecule in a box, at the same cutoff. The PAW datasets are VASP's Cl_h, H_GW and Si, whose projectors are applied in real space on slabs. Structures were converged on r²SCAN+rVV10's own forces, to 0.03 eV/Å unless a doubt says otherwise, by our optimiser, in which a learned potential only chooses the next point. Each energy is then a single point from a fresh start, with its total moment held at a whole number. Where a closed shell on a slab had orbitals that polarise easily, or a narrow gap, a start with opposed moments was tried too, and a triplet if that won, if the gap was narrow or, in r²SCAN+rVV10, if one atom had filled and empty levels close together. A molecule with a small gap was tried at other total moments. Other methods began from r²SCAN+rVV10's moments, and on a slab kept an open shell's total. The lowest state is given, and that search can miss a lower one. The values in HSE06-D3(BJ), rev-vdW-DF2 and RPBE are such single points on r²SCAN+rVV10's structures, and not those methods' own minima or saddles. RPBE has no dispersion term, so can put a state that dispersion binds, as it does a large adsorbed molecule, far too high. Short launches in RPBE start each run, seed its spins, and print the charges of r²SCAN+rVV10's orbitals, which they then hold still. Their energies and forces, of which VASP can warn, aren't used.", "search": "Paths were searched with the potential PET-MAD (PET-MAD-S 1.6, learned from r²SCAN without spin), with D3(BJ) added. From 2 choices of reacting atoms it relaxed 112 poses with the bonds half made, tried to climb from 18 of them to saddles, and drove the bonds from 10 other starts, and found 5 paths, repeats included. One of the lowest paths was then tried in DFT. Each saddle has a negative curvature in DFT, and was followed down on both sides. A lower path, or another reaction altogether, may exist. Any barrier between the gas and the path's start wasn't searched for in DFT.", "clusters": "A value “on a cluster” is the slab's in HSE06-D3(BJ), plus the named method's less HSE06-D3(BJ)'s on H24Si14, which is cut from each structure around the reacting atoms, with H on its 12 cut bonds. A gas is its own cluster. Those runs are PySCF's, all-electron and scalar-relativistic (X2C), with density fitting and no counterpoise correction. The functionals are in x2c-TZVPPall with added diffuse functions, and the VV10 and rVV10 terms are evaluated on densities that were converged without them. Whatever the cluster leaves out, such as most of a molecule's binding by dispersion, stays the hybrid's. As a test of the cut, the change from r²SCAN+rVV10 to HSE06-D3(BJ) in the barrier differs by 0.02 eV between cluster and slab, or 2% of that value. In six other cases, ωB97M-V's values on a cluster lay a mean 0.07 eV (6%) from its values on the whole slab in our DFT code, mostly binding more, and 0.19 eV (25%) for one adsorption.", "zero_point_terms": "They are harmonic, from the vibrations of 14 atoms at and around the reacting bonds, with all the others held. Each is for r²SCAN+rVV10's own states, and needn't suit a method whose value is between others. None is given for a value whose free molecule isn't wholly among those atoms. DFT's are from central differences of 0.03 Å, which soften the turning of an X–H, so that a free H₂'s or HF's reads up to about 200i cm⁻¹. "}, "known_errors": ["This sort of step missed our check against measurements. Against 3 measured activation energies of hydrides' and HCl's sticking on Si(001) and Ge(001), with zero-point terms added and the lowest of our mechanisms for each, r²SCAN+rVV10 was off by 0.33 eV on average (98% of their mean size), and too low in each. On the same structures the error was 0.26 eV (77%) in HSE06-D3(BJ), 0.21 eV (62%) in rev-vdW-DF2, 0.19 eV (57%) in RPBE. An apparent activation energy of sticking is only a rough measure of the saddle's energy from the gas. These checks, and any counts of repeated searches, are from calculations in our DFT code, another code. On our DFT code's structures for 81 cases, VASP's barriers and energies differed from that code's by a mean 0.016 eV in r²SCAN+rVV10 (1.4% of their mean size), by 0.009 eV or less in HSE06-D3(BJ) and RPBE (under 1%), and by 0.031 eV in rev-vdW-DF2 (3%). In the 38 quickest of 64 cases that were repeated whole, r²SCAN+rVV10's values differed by a median 0.013 eV (1%). But three of those searches ended with another path or site, and had values up to fourfold, or 1.5 eV, apart.", "In 94 random steps of this kind, a second search with two to four times the tries found a path more than 0.1 eV lower, or one with no barrier, in 6, where barriers averaged 1.0 eV. Six slower ones hadn't ended, and neither search can find a mechanism that wasn't among its routes.", "In our DFT code, a finer k-mesh moved barriers and reaction energies by under 0.01 eV on average (under 1%), and by 0.17 eV at most.", "Energies are electronic ones, extrapolated to no smearing, with no zero-point, thermal or entropy terms and no spin–orbit coupling. They hold for this slab and coverage, and the slab's size wasn't varied for this case."], "reacting_bonds": {"site_and_mechanism": "Si(SiH₃)₃ goes to a surface Si atom and SiH₃ to the other", "bonds_to_form": ["Si159–Si12", "Si160–Si11"], "bonds_to_break": ["Si159–Si160"]}, "outcome": "One saddle was found on the path.", "values": [{"quantity": "barrier", "definition": "The energy of the saddle less that of the adsorbed complex. The path itself starts 0.28 eV above the latter, and no barrier between those two was calculated.", "eV": {"r²SCAN+rVV10": 1.16, "HSE06-D3(BJ)": 1.16, "rev-vdW-DF2": 1.12, "RPBE": 1.31, "ωB97M-V on a cluster": 1.43}, "agreement": "The slab's 3 methods with dispersion span 0.04 eV, or 3% of r²SCAN+rVV10's value.", "zero_point_term_to_add_eV": {"r²SCAN+rVV10": -0.07}}, {"quantity": "saddle's energy from the gas", "definition": "The energy of the saddle less that of the reactants apart. It's negative where the saddle lies below the gas's level.", "eV": {"r²SCAN+rVV10": 0.02, "HSE06-D3(BJ)": -0.24, "rev-vdW-DF2": -0.08, "RPBE": 1.67, "ωB97M-V on a cluster": 0.12}, "agreement": "The slab's 3 methods with dispersion lie on both sides of zero, and span 0.26 eV."}, {"quantity": "reverse barrier", "definition": "The energy of the saddle less that of the path's end.", "eV": {"r²SCAN+rVV10": 2.04, "HSE06-D3(BJ)": 2.11, "rev-vdW-DF2": 1.83, "RPBE": 1.39, "ωB97M-V on a cluster": 2.36}, "agreement": "The slab's 3 methods with dispersion span 0.28 eV, or 14% of r²SCAN+rVV10's value.", "zero_point_term_to_add_eV": {"r²SCAN+rVV10": -0.09}}, {"quantity": "largest rise", "definition": "Each method's own largest rise from one state to a later one, between the reactants and the products, among the states that it calculated. In r²SCAN+rVV10 it's from the adsorbed complex to the saddle.", "eV": {"r²SCAN+rVV10": 1.16, "HSE06-D3(BJ)": 1.16, "rev-vdW-DF2": 1.12, "RPBE": 1.67, "ωB97M-V on a cluster": 1.43}, "agreement": "The slab's 3 methods with dispersion span 0.04 eV, or 3% of r²SCAN+rVV10's value.", "zero_point_term_to_add_eV": {"r²SCAN+rVV10": -0.07}}, {"quantity": "adsorption energy", "definition": "The energy of the adsorbed complex less that of the reactants apart. It's negative where the gas binds, before it reacts. Only places near the reacting sites were searched.", "eV": {"r²SCAN+rVV10": -1.13, "HSE06-D3(BJ)": -1.4, "rev-vdW-DF2": -1.2, "RPBE": 0.36, "ωB97M-V on a cluster": -1.31}, "agreement": "The slab's 3 methods with dispersion agree on the sign, and span 0.27 eV, or 24% of r²SCAN+rVV10's value. RPBE, without dispersion, has the opposite sign to r²SCAN+rVV10."}, {"quantity": "reaction energy", "definition": "The energy of the path's end less that of the reactants apart. It's negative where the step releases energy. The product is the minimum in which this path ends, and may not be the lowest.", "eV": {"r²SCAN+rVV10": -2.01, "HSE06-D3(BJ)": -2.36, "rev-vdW-DF2": -1.9, "RPBE": 0.29, "ωB97M-V on a cluster": -2.24}, "agreement": "The slab's 3 methods with dispersion agree on the sign, and span 0.46 eV, or 23% of r²SCAN+rVV10's value. RPBE, without dispersion, has the opposite sign to r²SCAN+rVV10."}, {"quantity": "reaction energy to the lowest product found", "definition": "The same equation's energy, to the lowest product of a separate search over sites and conformers, which a learned potential proposed and DFT relaxed. No path to that product was calculated. This case's series take this value. Its route or site, before it relaxed: Si(SiH₃)₃ goes to a surface Si atom and SiH₃ to the other. In it Si11 is bonded to Si23, Si159, Si27 and Si12; Si12 is bonded to Si160, Si28, Si24 and Si11; Si159 is bonded to Si164, Si168, Si172 and Si11; Si160 is bonded to H163, H161, H162 and Si12.", "eV": {"r²SCAN+rVV10": -2.27, "HSE06-D3(BJ)": -2.57, "rev-vdW-DF2": -2.13, "RPBE": -0.07}, "agreement": "The slab's 3 methods with dispersion agree on the sign, and span 0.44 eV, or 19% of r²SCAN+rVV10's value. RPBE, without dispersion, has the same sign as r²SCAN+rVV10."}], "rate_constants": {"about": "log₁₀ of rates in s⁻¹ over one saddle at one site, by harmonic transition-state theory. Each takes its method's energies, and r²SCAN+rVV10's quantum vibrations of the atoms that the zero-point terms cover, with those under 50 cm⁻¹ raised to that. The spread is that of the methods with dispersion. It isn't the whole error, since tunnelling, other paths, anharmonic motion and the other atoms' entropy are left out. None is given where a barrier is too low for the theory, or from a molecule that the method binds by under 3kT. They haven't been checked against measurements, and aren't rates of growth or etching.", "tables": [{"of": "From the adsorbed complex over the saddle. The molecule can desorb instead, so this doesn't rank gases by how readily they react.", "rates": [{"celsius": 400, "log10_per_second": {"r²SCAN+rVV10": 4.9, "HSE06-D3(BJ)": 4.9, "rev-vdW-DF2": 5.2, "RPBE": null, "ωB97M-V on a cluster": 2.9}, "spread_in_decades": 2.3}, {"celsius": 600, "log10_per_second": {"r²SCAN+rVV10": 6.9, "HSE06-D3(BJ)": 6.8, "rev-vdW-DF2": 7.0, "RPBE": null, "ωB97M-V on a cluster": 5.3}, "spread_in_decades": 1.7}, {"celsius": 800, "log10_per_second": {"r²SCAN+rVV10": 8.1, "HSE06-D3(BJ)": 8.1, "rev-vdW-DF2": 8.2, "RPBE": null, "ωB97M-V on a cluster": 6.8}, "spread_in_decades": 1.4}, {"celsius": 1000, "log10_per_second": {"r²SCAN+rVV10": 8.9, "HSE06-D3(BJ)": 8.9, "rev-vdW-DF2": 9.0, "RPBE": null, "ωB97M-V on a cluster": 7.8}, "spread_in_decades": 1.2}]}, {"of": "Backwards from the path's end over the saddle.", "rates": [{"celsius": 400, "log10_per_second": {"r²SCAN+rVV10": -1.6, "HSE06-D3(BJ)": -2.2, "rev-vdW-DF2": 0.0, "RPBE": 3.3, "ωB97M-V on a cluster": -4.0}, "spread_in_decades": 4.0}, {"celsius": 600, "log10_per_second": {"r²SCAN+rVV10": 1.8, "HSE06-D3(BJ)": 1.4, "rev-vdW-DF2": 3.0, "RPBE": 5.6, "ωB97M-V on a cluster": 0.0}, "spread_in_decades": 3.0}, {"celsius": 800, "log10_per_second": {"r²SCAN+rVV10": 4.0, "HSE06-D3(BJ)": 3.6, "rev-vdW-DF2": 5.0, "RPBE": 7.0, "ωB97M-V on a cluster": 2.5}, "spread_in_decades": 2.5}, {"celsius": 1000, "log10_per_second": {"r²SCAN+rVV10": 5.4, "HSE06-D3(BJ)": 5.1, "rev-vdW-DF2": 6.3, "RPBE": 8.0, "ωB97M-V on a cluster": 4.2}, "spread_in_decades": 2.1}]}]}, "notes": ["HSE06-D3(BJ)'s exact exchange is on VASP's coarser grid (PRECFOCK = Fast). "], "states": {"about": "All of these are r²SCAN+rVV10's, unless a key names another method. An atom's number is its place in the cell, and a bonded neighbour is any atom within about 1.3 times the sum of the covalent radii, which at a saddle can be a mere contact. Energies count from the surface before the step, with any arriving gas far away. An imaginary wavenumber is from DFT's curvature along a direction that the optimiser's model gave, so its size is roughly a lower limit. Stiff vibrations are the harmonic ones above 1300 cm⁻¹, of the atoms around the reacting bonds alone. A slab's gap and edges are those of the whole thin slab at its k-points, surface states and underside included, so they aren't the material's own. Those points omit Γ, so they can overstate even the slab's gap, and serve only to compare states. Where a molecule has no bound empty level, its LUMO is a state of its box. The dipole is the whole cell's, and is positive where its positive end is on top. Bader's charges are left out where their basins were doubtful, and on a slab with covalent bonds between like atoms, where their signs can mislead. Hirshfeld's are on another scale, and are usually several times smaller. ", "in_order": [{"state": "the surface before the step", "is": "a minimum", "bonded_neighbours_Å": {"Si11": "Si12 2.30, Si27 2.38, Si23 2.38", "Si12": "Si11 2.30, Si28 2.33, Si24 2.33"}, "hirshfeld_charges_e": {"Si11": -0.05, "Si12": 0.1}, "gap_eV": {"r²SCAN+rVV10": 1.16, "HSE06-D3(BJ)": 1.56}, "band_edges_from_the_vacuum_eV": {"r²SCAN+rVV10": {"highest_filled": -6.06, "lowest_empty": -4.9}, "HSE06-D3(BJ)": {"highest_filled": -6.31, "lowest_empty": -4.75}}, "dipole_e_Å": -1.1}, {"state": "the arriving gas", "is": "a molecule of Si₅H₁₂", "lengths_Å": {"Si159–Si160": 2.33}, "stiff_vibrations_per_cm": [2203, 2215, 2216], "bonded_neighbours_Å": {"Si159": "Si160 2.33, Si172 2.33, Si164 2.33, Si168 2.33", "Si160": "H162 1.48, H161 1.48, H163 1.48, Si159 2.33"}, "hirshfeld_charges_e": {"Si159": 0.01, "Si160": 0.21}, "homo_lumo_gap_eV": {"r²SCAN+rVV10": 6.25, "HSE06-D3(BJ)": 6.85}}, {"state": "the adsorbed complex", "is": "a minimum off the path, the lowest that was found with the gas whole, which may lie at another site", "energy_eV": -1.13, "lengths_Å": {"Si159–Si160": 2.33, "H162–Si12": 1.66, "Si160–Cl153": 2.79}, "stiff_vibrations_per_cm": [1624, 2217, 2245], "bonded_neighbours_Å": {"Si12": "H162 1.66, Si24 2.35, Si28 2.35, Si11 2.41", "Cl153": "Si9 2.12", "Si159": "Si160 2.33, Si172 2.34, Si168 2.34, Si164 2.34", "Si160": "H161 1.48, H163 1.48, H162 1.65, Si159 2.33", "H162": "Si160 1.65, Si12 1.66"}, "hirshfeld_charges_e": {"Si12": 0.09, "Cl153": -0.02, "Si159": 0.01, "Si160": 0.21, "H162": -0.06}, "gap_eV": {"r²SCAN+rVV10": 1.37, "HSE06-D3(BJ)": 1.76}, "dipole_e_Å": -0.52, "other_bonds_since_the_reactants": "Si12–H162 formed"}, {"state": "the path's start", "is": "a minimum", "energy_eV": -0.85, "lengths_Å": {"Si159–Si12": 4.13, "Si160–Si11": 2.91, "Si159–Si160": 2.31}, "other_bonds_since_the_reactants": "Si11–H163 formed"}, {"state": "the saddle", "is": "a saddle", "energy_eV": 0.02, "lengths_Å": {"Si159–Si12": 2.81, "Si160–Si11": 2.48, "Si159–Si160": 2.48}, "angles_deg": {"Si160–Si159–Si12": 82, "Si159–Si160–Si11": 98}, "stiff_vibrations_per_cm": [1449, 2198, 2239], "bonded_neighbours_Å": {"Si11": "H163 1.64, Si27 2.34, Si23 2.34, Si12 2.48, Si160 2.48", "Si12": "Si24 2.41, Si28 2.42, Si11 2.48, Si159 2.81", "Si159": "Si164 2.34, Si172 2.36, Si168 2.37, Si160 2.48, Si12 2.81", "Si160": "H162 1.48, H161 1.49, H163 1.75, Si159 2.48, Si11 2.48"}, "hirshfeld_charges_e": {"Si11": 0.06, "Si12": 0.02, "Si159": -0.01, "Si160": 0.18}, "gap_eV": {"r²SCAN+rVV10": 1.1, "HSE06-D3(BJ)": 1.47}, "dipole_e_Å": -0.88, "other_bonds_since_the_reactants": "Si11–H163 formed"}, {"state": "the path's end", "is": "a minimum", "energy_eV": -2.01, "lengths_Å": {"Si159–Si12": 2.37, "Si160–Si11": 2.36, "Si159–Si160": 3.75}, "stiff_vibrations_per_cm": [2222, 2238, 2267], "bonded_neighbours_Å": {"Si11": "Si23 2.35, Si160 2.36, Si27 2.36, Si12 2.40", "Si12": "Si159 2.37, Si24 2.40, Si11 2.40, Si28 2.41", "Si159": "Si164 2.29, Si168 2.34, Si172 2.35, Si12 2.37", "Si160": "H163 1.47, H162 1.48, H161 1.48, Si11 2.36"}, "hirshfeld_charges_e": {"Si11": 0.01, "Si12": 0.03, "Si159": -0.01, "Si160": 0.18}, "gap_eV": {"r²SCAN+rVV10": 1.83, "HSE06-D3(BJ)": 2.28}, "dipole_e_Å": -0.91}]}, "structures": {"about": "Positions in Å of the reacting groups and the atoms that hold them, with the vacuum along +z. The slab is periodic in its plane, so two bonded atoms may be printed a cell apart. The minima and saddles are r²SCAN+rVV10's.", "the path's start": "Si11 8.69 7.66 14.77; Si12 11.02 7.66 15.26; Si23 7.81 5.75 13.71; Si24 11.43 5.85 13.78; Si27 7.79 9.61 13.79; Si28 11.41 9.52 13.81; Si159 9.77 7.02 19.14; Si160 8.41 8.11 17.63; H161 7.03 8.37 18.12; H162 9.04 9.36 17.15; H163 7.97 7.36 16.29; Si164 12.07 7.32 18.81; H165 12.66 6.36 17.85; H166 12.30 8.72 18.39; H167 12.68 7.11 20.15; Si168 9.22 8.62 20.79; H169 10.24 8.57 21.87; H170 9.20 9.99 20.21; H171 7.88 8.32 21.36; Si172 9.00 5.01 20.05; H173 7.52 4.96 19.95; H174 9.61 3.82 19.41; H175 9.38 5.04 21.49", "the saddle": "Si11 8.28 7.68 14.92; Si12 10.74 7.64 15.27; Si23 7.77 5.74 13.71; Si24 11.43 5.84 13.82; Si27 7.74 9.64 13.76; Si28 11.40 9.50 13.86; Si159 10.37 7.98 18.03; Si160 7.98 7.91 17.38; H161 7.38 6.71 18.01; H162 7.10 9.08 17.65; H163 7.02 7.55 15.96; Si164 12.69 8.12 17.81; H165 13.02 6.75 17.34; H166 13.06 9.09 16.74; H167 13.46 8.43 19.05; Si168 9.72 9.52 19.72; H169 10.67 9.31 20.85; H170 9.76 10.94 19.31; H171 8.34 9.21 20.20; Si172 10.19 6.06 19.41; H173 9.44 6.46 20.63; H174 9.47 4.93 18.78; H175 11.55 5.63 19.81", "the path's end": "Si11 8.24 7.65 15.02; Si12 10.63 7.66 15.18; Si23 7.77 5.74 13.74; Si24 11.40 5.81 13.85; Si27 7.75 9.59 13.77; Si28 11.38 9.54 13.88; Si159 11.09 7.80 17.50; Si160 7.38 7.33 17.19; H161 8.51 6.80 17.99; H162 6.91 8.60 17.80; H163 6.32 6.31 17.16; Si164 13.35 8.09 17.30; H165 13.73 6.78 16.71; H166 13.71 9.16 16.33; H167 14.00 8.33 18.62; Si168 10.03 9.41 18.83; H169 11.09 10.13 19.58; H170 9.20 10.37 18.08; H171 9.16 8.69 19.80; Si172 11.17 6.05 19.06; H173 11.14 6.81 20.35; H174 10.03 5.10 19.06; H175 12.46 5.33 19.00"}, "run_times": ["relaxations with the learned potential PET-MAD and D3(BJ) (158 atoms): 81 s on 8 vCPUs (AMD EPYC).", "search for the step's paths with the learned potential PET-MAD and D3(BJ) (175 atoms): 5,133 s on 16 vCPUs (AMD EPYC).", "search for the lowest product with the learned potential PET-MAD and D3(BJ) (175 atoms): 328 s on 16 vCPUs (Intel Xeon).", "single points of a molecule or a capped cluster in HSE06-D3(BJ), ωB97M-V, r²SCAN+rVV10, in a triple-zeta basis, in PySCF, 2 runs (17 to 21 atoms): 86 to 284 s each on 8 vCPUs (Intel Xeon).", "single points of a molecule or a capped cluster in HSE06-D3(BJ), ωB97M-V, r²SCAN+rVV10, in a triple-zeta basis, in PySCF, 3 runs (38 atoms): 608 to 658 s each on 16 vCPUs (AMD EPYC)."]}